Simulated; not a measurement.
{"material": "amorphous Sb₃₄As₂₂Se₄₄", "nominal_atomic_percent": {"As": 22.0, "Sb": 34.0, "Se": 44.0}, "how_its_cells_were_made": "A learned potential (a NEP) cooled 6 melts of about 100 atoms (starting temperature 1200 K) at 0.7 K/ps, under 0.3 GPa, and another, PET-MAD, annealed them. VASP, in r²SCAN+rVV10 without spin, then relaxed each glass's atoms and volume at 0 K. The melts were cooled under a load, which was chosen to bring six trial glasses near their measured densities. So fast a quench leaves more disorder than a real glass has, and the composition may really crystallise or unmix.", "cell": "Number 2 of 6. One cell's values scatter about the glass's.", "atoms_in_the_cell": {"As": 22, "Sb": 34, "Se": 44}, "structure": {"method": "A learned potential's quench, last relaxed in r²SCAN+rVV10 by our DFT code.", "cubic_cell_side_angstrom": 14.445, "positions_angstrom": {"As": [[6.49, 2.28, 8.01], [12.68, 12.81, 7.69], [11.7, 4.3, 7.38], [5.53, 3.23, 4.19], [7.84, 13.51, 10.25], [9.18, 1.35, 5.9], [6.12, 14.38, 13.6], [7.16, 0.19, 6.9], [4.76, 3.35, 6.55], [13.03, 7.56, 5.75], [12.53, 3.21, 9.46], [8.46, 14.18, 12.53], [10.85, 12.55, 6.04], [4.78, 12.65, 12.48], [2.75, 13.66, 13.46], [12.53, 14.17, 3.08], [13.24, 3.61, 5.53], [0.04, 0.06, 4.61], [13.27, 6.18, 7.79], [14.37, 12.38, 5.91], [12.5, 11.04, 4.98], [8.61, 11.46, 1.01]], "Sb": [[11.34, 13.63, 12.26], [2.82, 11.59, 9.66], [11.09, 9.73, 12.3], [2.6, 1.82, 9.02], [2.39, 4.67, 12.32], [14.41, 14.27, 10.78], [2.82, 8.47, 1.93], [12.55, 10.17, 8.31], [14.04, 7.68, 11.98], [6.81, 10.33, 9.18], [1.78, 7.67, 8.83], [6.68, 6.82, 13.33], [11.22, 4.91, 11.15], [12.93, 3.84, 1.39], [4.36, 7.07, 9.96], [1.49, 1.73, 0.83], [0.22, 6.51, 3.94], [13.9, 14.0, 0.77], [6.72, 13.33, 1.54], [5.25, 9.87, 5.08], [3.74, 12.22, 5.89], [8.03, 9.36, 2.78], [8.53, 1.71, 10.54], [8.59, 3.78, 13.26], [7.72, 4.74, 3.72], [5.34, 0.0, 4.87], [9.95, 1.19, 1.75], [10.6, 6.77, 4.79], [5.0, 10.2, 13.62], [0.78, 4.49, 7.19], [7.94, 6.61, 8.12], [9.71, 10.75, 7.74], [4.04, 4.77, 1.2], [2.47, 12.5, 1.41]], "Se": [[0.47, 3.04, 2.85], [2.36, 6.55, 6.56], [5.05, 1.41, 9.79], [8.44, 0.49, 3.78], [9.04, 4.78, 9.77], [3.46, 0.57, 2.06], [1.9, 6.25, 0.93], [1.62, 1.68, 11.49], [0.71, 8.98, 3.31], [4.9, 11.45, 1.73], [11.88, 7.36, 10.5], [8.6, 3.73, 6.0], [7.48, 11.07, 4.69], [11.44, 11.84, 14.0], [10.97, 1.34, 9.57], [4.78, 12.56, 8.22], [7.81, 10.33, 13.51], [12.6, 8.46, 14.0], [0.96, 12.44, 12.41], [6.16, 4.36, 12.57], [8.11, 8.29, 10.19], [12.58, 11.8, 2.74], [13.37, 1.35, 6.3], [3.45, 1.39, 6.1], [7.26, 6.91, 4.92], [10.51, 8.97, 3.35], [4.69, 9.68, 10.78], [5.84, 6.62, 1.38], [9.94, 12.46, 9.76], [13.06, 10.73, 10.81], [3.4, 7.08, 12.41], [12.51, 1.14, 13.65], [12.72, 6.28, 2.2], [5.78, 8.76, 7.37], [9.14, 6.24, 14.01], [2.89, 4.65, 9.8], [1.87, 10.06, 7.75], [3.72, 4.76, 3.76], [14.23, 5.12, 12.48], [11.03, 3.13, 3.03], [1.38, 13.79, 8.61], [10.11, 7.67, 7.22], [7.76, 2.46, 0.9], [2.13, 10.01, 14.39]]}}, "density": {"method": "The volume that VASP's r²SCAN+rVV10 gave after the learned potential's quench.", "known_error": "It was about 4% under the measured density in 32 chalcogenide glasses and films.", "g_per_cm3": 5.1}, "thermal_conductivity": {"method": "Calculated by the harmonic theory of Allen and Feldman, in r²SCAN+rVV10 without spin, by our plane-wave PAW DFT code. That relaxed the cell's atoms again at its volume, to 0.003 eV/Å, and found its force constants by perturbation theory, at 300 eV and Γ. They were interpolated to 4×4×4 wavevectors, with the long-ranged forces of the Born charges. A mode's diffusivity sums its couplings to the others by the heat flux, and we gave that sum's delta function a Gaussian's standard deviation of 0.34 meV, which is four spacings of the lower half of the modes. The modes have Bose–Einstein statistics, and the structure is frozen at every temperature. Anharmonicity, the long free paths of sound waves, any electrons' heat and a film's interfaces are left out.", "known_error": "It usually reads low, and it failed its check on changes. For about 35 chalcogenide glasses and films at room temperature, it gave a median of about 0.75 of the measured value, and 0.6 to 1.15 for eight in ten. Most bulk selenides read about 0.7, as did Ge₂Sb₂Te₅, the best-measured film, while one laboratory's films and two Te-rich glasses mostly read high. It followed the changes among bulk Ge–Ga–Se glasses, but among like tellurides it did worse than assuming none. Other temperatures are unchecked, and many such glasses soften or crystallise below 600 K.", "at_300_k_w_per_m_k": 0.157, "along_x_y_and_z_at_300_k_w_per_m_k": [0.14, 0.178, 0.153], "by_temperature_w_per_m_k": {"100 K": 0.143, "150 K": 0.151, "200 K": 0.154, "250 K": 0.156, "300 K": 0.157, "400 K": 0.158, "500 K": 0.158, "600 K": 0.159}}, "dielectric_response": {"method": "Perturbation theory in r²SCAN+rVV10 by our DFT code, on one shifted k-point, with the ions' part from the harmonic modes at Γ. One soft mode can dominate that part in a cell.", "known_error": "These weren't checked against measurements, and defect levels in a quenched cell's gap can inflate them. In 99 chalcogenide cells the electronic constant was a median 6% above that of a method in VASP, and the static one 9%. In this cell, the program warned that the k-points may be too few for this response.", "electronic_dielectric_constant": 12.6, "static_dielectric_constant": 27.6, "mean_born_charges_e": {"As": 0.1, "Sb": 2.46, "Se": -1.95}}, "run_times": ["r²SCAN+rVV10 relaxation, perturbation theory with a field and Allen–Feldman sums in our DFT code (100 atoms): 1,078 s on 16 vCPUs (AMD EPYC)."]}